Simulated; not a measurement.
{"material": "amorphous Ta₅₄Pb₂₅Zr₂₁ oxide", "nominal_atomic_percent": {"O": 66.89, "Pb": 8.28, "Ta": 17.88, "Zr": 6.95}, "how_its_cells_were_made": "The learned potential PET-MAD-S 1.6 cooled 6 melts of about 101 atoms (starting temperature 4300 to 4500 K) at 95 to 99 K/ps, with its pressure corrected to DFT's, to 45% of their starting temperature, and then to 300 K in a few ps. VASP, in r²SCAN+rVV10 without spin, then relaxed each glass's atoms and volume at 0 K. Springs kept the hot anions from pairing. So fast a quench leaves more disorder than a real glass has, and the composition may really crystallise or unmix.", "cell": "Number 6 of 6. One cell's values scatter about the glass's.", "atoms_in_the_cell": {"O": 67, "Pb": 8, "Ta": 18, "Zr": 7}, "structure": {"method": "A learned potential's quench, last relaxed in r²SCAN+rVV10 by our DFT code.", "cubic_cell_side_angstrom": 11.54, "positions_angstrom": {"O": [[8.85, 1.84, 3.53], [8.04, 4.29, 10.2], [2.14, 6.64, 7.47], [5.93, 1.21, 3.71], [8.67, 5.44, 3.33], [10.7, 2.67, 8.63], [1.4, 0.16, 8.34], [2.18, 4.46, 4.23], [6.74, 8.66, 5.29], [4.32, 5.71, 5.34], [9.58, 6.98, 6.48], [5.54, 3.13, 9.82], [1.47, 9.71, 4.01], [10.94, 2.06, 5.73], [2.13, 6.85, 3.29], [9.12, 3.64, 1.43], [3.05, 0.37, 6.03], [0.26, 5.48, 1.57], [4.15, 10.49, 8.29], [9.29, 1.46, 11.07], [3.58, 4.73, 8.36], [1.4, 3.49, 7.18], [7.57, 10.66, 3.6], [5.09, 7.57, 3.52], [3.77, 8.46, 5.37], [3.9, 3.25, 6.25], [1.55, 9.64, 9.87], [7.96, 11.4, 6.15], [3.14, 8.75, 1.3], [1.09, 11.4, 0.53], [10.7, 3.93, 10.95], [11.17, 5.35, 8.26], [6.28, 4.18, 7.33], [9.19, 8.18, 0.39], [3.93, 8.45, 10.04], [5.13, 5.8, 10.4], [3.25, 2.13, 8.81], [7.2, 2.16, 5.92], [11.07, 1.74, 1.67], [0.56, 8.12, 5.82], [6.47, 9.39, 1.4], [10.4, 10.78, 9.75], [0.36, 5.39, 5.7], [5.0, 7.41, 7.55], [10.73, 11.25, 3.93], [0.48, 8.33, 0.45], [9.04, 4.24, 6.06], [6.75, 8.28, 10.57], [11.16, 10.45, 6.75], [7.03, 6.13, 5.46], [1.43, 3.08, 0.72], [3.57, 1.26, 1.51], [1.45, 1.31, 3.34], [8.1, 2.0, 8.63], [6.96, 10.79, 8.56], [10.76, 6.83, 3.8], [2.15, 6.7, 10.49], [5.07, 11.1, 10.97], [5.28, 1.31, 7.59], [4.67, 10.16, 3.33], [11.26, 3.81, 3.31], [11.24, 8.29, 8.45], [6.66, 3.9, 3.85], [9.6, 9.01, 4.83], [6.19, 3.56, 1.03], [7.19, 5.88, 0.94], [7.74, 7.84, 2.84]], "Pb": [[2.45, 8.9, 6.97], [10.34, 11.06, 0.54], [4.0, 5.39, 3.08], [3.64, 1.76, 4.35], [5.71, 0.77, 1.15], [8.43, 9.28, 6.97], [10.82, 6.8, 11.02], [1.36, 3.65, 9.49]], "Ta": [[7.66, 4.4, 2.23], [7.45, 7.87, 0.71], [7.12, 0.85, 7.6], [0.19, 10.23, 8.69], [11.31, 9.79, 4.97], [0.6, 5.64, 3.54], [7.26, 4.18, 5.7], [11.14, 3.65, 1.26], [9.35, 2.84, 9.95], [4.69, 3.25, 7.97], [2.17, 8.46, 11.25], [6.29, 4.43, 10.89], [5.31, 7.29, 5.69], [1.72, 1.31, 1.46], [3.19, 0.47, 7.84], [7.56, 0.86, 4.4], [11.32, 6.86, 7.14], [6.32, 9.25, 3.32]], "Zr": [[2.48, 4.87, 6.24], [8.81, 7.11, 4.45], [10.94, 3.65, 6.83], [3.74, 6.65, 9.15], [10.95, 1.68, 3.83], [5.49, 9.78, 9.76], [3.1, 8.8, 3.32]]}}, "density": {"method": "The volume that VASP's r²SCAN+rVV10 gave after the learned potential's quench.", "known_error": "It was 4% from the measured density (root mean square) in 45 oxide glasses and dense films.", "g_per_cm3": 7.16}, "thermal_conductivity": {"method": "Calculated by the harmonic theory of Allen and Feldman, in r²SCAN+rVV10 without spin, by our plane-wave PAW DFT code. That relaxed the cell's atoms again at its volume, to 0.003 eV/Å, and found its force constants by perturbation theory, at 500 eV and Γ. They were interpolated to 4×4×4 wavevectors, with the long-ranged forces of the Born charges. A mode's diffusivity sums its couplings to the others by the heat flux, and we gave that sum's delta function a Gaussian's standard deviation of 0.97 meV, which is four spacings of the lower half of the modes. The modes have Bose–Einstein statistics, and the structure is frozen at every temperature. Anharmonicity, the long free paths of sound waves, any electrons' heat and a film's interfaces are left out.", "known_error": "It usually reads low, and it failed its check on films. For about 55 bulk oxide glasses at room temperature, it gave a median 0.8 of the measured value, and 0.65 to 1.1 for eight in ten. About a quarter of those were measured as diffusivities, which we multiplied by our own heat capacities. For 19 oxide and nitride films the median was 0.8 too, but that range was 0.5 to 1.6, and it predicted the changes between one laboratory's films no better than assuming none. In–Zn and In–Ga–Zn oxides read 0.45 to 0.75, and no oxide of Hf or Zr could be checked. Other temperatures are nearly unchecked, and the cold values can be much lower still, as Si₃N₄'s was at 100 K.", "cautions": ["Some of these results are doubtful; see the notes after them."], "at_300_k_w_per_m_k": 0.542, "along_x_y_and_z_at_300_k_w_per_m_k": [0.553, 0.528, 0.545], "by_temperature_w_per_m_k": {"100 K": 0.298, "150 K": 0.389, "200 K": 0.456, "250 K": 0.506, "300 K": 0.542, "400 K": 0.59, "500 K": 0.618, "600 K": 0.635}, "notes_on_the_results": {"cautions": ["In this cell, some interpolated modes away from Γ are imaginary, and are left out."]}}, "dielectric_response": {"method": "Perturbation theory in r²SCAN+rVV10 by our DFT code, on a shifted 2×2×2 mesh, with the ions' part from the harmonic modes at Γ. One soft mode can dominate that part in a cell.", "known_error": "These weren't themselves checked against measurements. In 356 oxide cells both constants were a median 2% above those of a method in VASP, whose static constant erred by about 25% against measured oxides. That one was 1.6 to 1.8 times too high for five of nine films with much La or Zr, and only 0.4 to 0.6 of the four highest measured constants, those of Nb₂O₅, SrTa₂O₆, LaLuO₃ and a bismuth borate.", "electronic_dielectric_constant": 4.21, "static_dielectric_constant": 21.6, "mean_born_charges_e": {"O": -2.46, "Pb": 3.16, "Ta": 5.64, "Zr": 5.43}}, "run_times": ["r²SCAN+rVV10 relaxation, perturbation theory with a field and Allen–Feldman sums in our DFT code (100 atoms): 675 s on 16 vCPUs (AMD EPYC)."]}